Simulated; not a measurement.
{"formula": "YTiCo11", "space_group": "Imm2", "property": "Bader charges", "method": {"name": "r²SCAN, with Bader's analysis of the density", "program": "our DFT code", "known_error": "In our tests on over 100 crystals, our DFT code's and VASP's mean charges of an element differed by 0.01 e in the median, and by about 0.3 e at most, in perchlorates, where our DFT code's match a calculation with all the electrons."}, "notes": ["Sites are numbered by element in the order of the structure's list, and are given only where an element's atoms differ by 0.05 e or more.", "A Bader charge is not an oxidation state: in a salt it's usually smaller, and in an alloy it also counts how the atoms share the space.", "Our own script averages the atoms' charges, and gives any maximum of the density on a bond between two like atoms of a non-metal or metalloid to those atoms.", "Electrons between the atoms, as in an electride, count as an atom's unless the density has a maximum there.", "The remaining notes are on the crystal's structure and ground state.", "r²SCAN puts the magnetic metals Cr, Fe and Co too low in energy beside many of their compounds, so one that has been made can seem unstable, most of all where that element is among its competing phases.", "r²SCAN can give a metal moments that are too large, or that the real one lacks, and can choose the wrong order."], "values": {"mean_charges_e": {"Y": 1.68, "Ti": 1.35, "Co": -0.28}, "charges_of_unlike_sites_e": {"Co1": -0.23, "Co2": -0.23, "Co3": -0.47, "Co4": -0.32, "Co5": -0.11, "Co6": -0.31}, "mean_basin_volumes_Å3": {"Y": 13.9, "Ti": 9.6, "Co": 12.5}}, "structure": {"cell": {"a": 4.631, "b": 8.353, "c": 8.349}, "sites": [["Y", "2a", 0, 0, 0], ["Ti", "2a", 0, 0, 0.3751], ["Co", "2a", 0, 0, 0.6555], ["Co", "2b", 0, 0.5, 0.2743], ["Co", "2b", 0, 0.5, 0.7274], ["Co", "4d", 0, 0.2767, 0.5069], ["Co", "4d", 0, 0.3597, 0.0064], ["Co", "8e", 0.2478, 0.2456, 0.7534]], "relaxed_in": "r²SCAN", "starting_structure": "a calculated one from the Materials Project"}, "ground_state": {"method": "r²SCAN", "program": "our DFT code", "energy_above_hull_meV_per_atom": 12, "magnetic_order": "ferrimagnetic"}, "run_times": {"this_property": ["Our DFT code, r²SCAN single point with Bader charges (13 atoms, 540 k-points, spin-polarised): 83 s on 16 vCPUs (AMD EPYC)."]}}